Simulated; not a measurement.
{"formula": "Cs3Y3PuSe8", "space_group": "R-3m", "property": "electric field gradients and quadrupole couplings", "method": {"name": "r²SCAN+rVV10", "program": "dft", "known_error": "In our tests on 74 crystals, none a known magnet or with a U, 83 quadrupole couplings lay typically 10% from the measured ones, but small ones can be far off, and in four salts with nearly degenerate d orbitals Fe's Mössbauer splittings were mostly 1.6 to 3 times too large."}, "notes": ["The gradients are for atoms at rest. Vzz is the tensor's principal value of largest size. A coupling is the size of eQVzz/h, for the isotope's tabulated quadrupole moment Q (Stone, IAEA, INDC(NDS)-0833, 2021). A site's number counts its element's sites in the structure's order.", "Spin–orbit coupling is left out, which can move the gradients at and beside Pu. In our tests it moved some heavy elements' by next to nothing, and Bi's in Bi₂Se₃ by over half.", "The gradients are those of the magnetic state, whose order, uneven filling of the orbitals or slight distortion can give a site a gradient or an asymmetry that the structure's symmetry forbids. Where it makes a site's atoms differ, the largest is given. An NQR line leaves out the hyperfine field of that order, which would split it.", "The remaining notes are on the crystal's structure and ground state.", "A partly filled 5f shell has several states in r²SCAN, and a calculation can end in one that is up to 0.1 eV per atom above the lowest, with another gap and another ranking of the magnetic orders.", "r²SCAN puts the filled 5f levels of plutonium too high and the empty ones too low, so the real gap may be much wider than r²SCAN's.", "r²SCAN+rVV10 can choose the wrong magnetic order, or give one to a crystal that really has none."], "caution": "The crystal's structure or ground state is in some doubt; see the notes after the results.", "values": {"sites": {"Cs": {"Vzz_1e21_V_per_m2": -12.8, "asymmetry": 0.45, "Vzz_axis": "along c", "isotope": "133Cs", "quadrupole_coupling_size_MHz": 1.06, "highest_NQR_line_MHz": 0.223}, "Y": {"Vzz_1e21_V_per_m2": 1.9, "asymmetry": 0.19}, "Pu": {"Vzz_1e21_V_per_m2": null}, "Se1": {"Vzz_1e21_V_per_m2": -0.009, "asymmetry": 0.0}, "Se2": {"Vzz_1e21_V_per_m2": 3.25, "asymmetry": 0.7}}}, "structure": {"cell": {"a": 8.37, "c": 25.184}, "sites": [["Cs", "9d", 0.5, 0, 0.5], ["Y", "9e", 0.5, 0, 0], ["Pu", "3a", 0, 0, 0], ["Se", "6c", 0, 0, 0.2713], ["Se", "18h", 0.1654, 0.8346, 0.0607]], "relaxed_in": "r²SCAN+rVV10", "starting_structure": "a calculated one from the Alexandria database"}, "ground_state": {"method": "r²SCAN+rVV10", "program": "dft", "energy_above_hull_meV_per_atom": 24, "magnetic_order": "antiferromagnetic", "kind_of_order_is_decided_in_this_method": false}, "notes_on_the_results": {"notes": ["In 10²¹ V/m², Vzz comes out as +19.4 (asymmetry 0.00) at Pu. That isn't given as a value, since the f shell may be partly filled, and this calculation can't be relied on for which of its orbitals are filled.", "The remaining notes are on the crystal's structure and ground state.", "The ground state's moments on plutonium are the spins alone, without the orbital moments that spin–orbit coupling brings. The real moments on plutonium, and their order, may be quite different, or they may vanish.", "The magnetic order is undecided, since the lowest states are too close to rank with confidence.", "The ground state's band edges weren't searched for again with spin–orbit coupling, so its gap with that may be too wide."]}, "run_times": {"this_property": ["r²SCAN+rVV10 single point with electric field gradients (30 atoms, 49 k-points, spin-polarised): 2.3 min on 16 vCPUs (Intel Xeon)."]}}